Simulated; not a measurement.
{"material": "Al0.67Sc0.33N with Zn on 4.17% of the cation sites and O on 4.17% of the anion sites, stress-free", "series": ["Wurtzites with 2 Zn on cation sites and 2 O on anion sites, in a cell of 48 formula units, stress-free: the host changes", "Al0.67Sc0.33N with 2 X on cation sites and 2 O on anion sites, in a cell of 48 formula units, stress-free: the element X changes", "Al0.67Sc0.33N with n Zn on cation sites and n O on anion sites, in a cell of 48 formula units, stress-free: the number n changes"], "method": "Plane-wave PAW DFT in our DFT code, with static nuclei, in a neutral periodic cell of 48 formula units, Al30Sc16Zn2N46O2. Structures were searched with the learned potential PET-MAD, which also proposed the steps, and relaxed on r²SCAN+rVV10's forces at the k-point (¼, ¼, ¼). Values in r²SCAN, PBEsol and LDA are each relaxed again in that functional, on its own lattice, and HSE06's are single points on the r²SCAN+rVV10 structures. Energies, gaps and charges are taken on four k-points that include Γ, after a search for lower electronic states, which also tries spin in the main method, and in the others if the gap is narrow. A gap is between the last filled and the first empty level there, a defect's included. The smooth cutoff is centred at 570 eV, or 510 eV in HSE06. The cell's size and c/a are free, and it keeps its hexagonal or cubic shape. The cations are in one fixed quasi-random arrangement. Coordinations are Hoppe's effective ones, with their weighted bond lengths. PET-MAD tried each compensating vacancy or guest anion on each site in turn, separately in each stress-free phase. The layered structure is the wurtzite's own cell, relaxed with each column's mean buckling held at zero, so it needn't be a minimum. Rock salt and zinc blende have a quasi-random arrangement of their own. Two cells' levels are lined up by the mean electrostatic potential at their N atoms. There is no vibrational, surface or interface energy.", "known_errors": ["The checks against measurements give mean differences, for r²SCAN+rVV10 unless another method is named. Our marks were set beforehand. A value's is in brackets, and changes between compositions or stresses have to be within 50% of their size, with 80% going the right way.", "The lattice constant a, against AlScN and GaScN films: 0.8% off on 13 values (mark 1%); the changes are 31% off; 9 of 9 go the right way. This met our marks.", "The ratio c/a, against AlScN, AlBN, GaScN and ZnMgO films: 0.9% off on 20 values (mark 1.5%); the changes are 33% off; 12 of 12 go the right way. This met our marks.", "The HSE06 gap, against AlScN, AlBN, AlYN and ZnMgO films: 12% off on 13 values (mark 10%); the changes are 39% off; 7 of 8 go the right way. This missed our marks.", "The dopant's share past which rock salt is lower than wurtzite, against where it first appears in films: 33% off on 4 values (mark 25%). This missed our marks. It's 49% against 35 to 40% in AlScN, 37% against 58% in ZnMgO, and 19% against 30% in AlCrN.", "Other dopants weren't checked, nor the effects of vacancies or strain.", "VASP's r²SCAN+rVV10 differs by 1% on 7 energies (of 339 meV per formula unit on average).", "In undoped crystals, on 33 energies (of 350 meV per formula unit on average), the differences from the RPA are 3% for r²SCAN+rVV10, 5% for r²SCAN, 9% for PBEsol, 6% for LDA and 4% for HSE06.", "A doped cell's stress-free phases are searched twice, the second time harder. So a lower form may remain.", "Another quasi-random arrangement of the dopants changed 36 energies between phases by 5% on average, and 27 meV per formula unit at most."], "energy_over_the_wurtzite_phase_meV_per_formula_unit": {"layered hexagonal (held flat)": {"r²SCAN+rVV10": 83.1, "r²SCAN": 92.9, "PBEsol": 51.3, "LDA": 43.1, "HSE06": 82.1, "methods_agree_on_the_sign": "yes"}, "rock salt": {"r²SCAN+rVV10": 119.2, "r²SCAN": 164.1, "PBEsol": 50.8, "LDA": 28.6, "HSE06": 131.4, "methods_agree_on_the_sign": "yes"}, "zinc blende": {"r²SCAN+rVV10": 104.8, "r²SCAN": 102.8, "PBEsol": 100.2, "LDA": 105.3, "HSE06": 108.4, "methods_agree_on_the_sign": "yes"}}, "lowest_of_these": {"r²SCAN+rVV10": "wurtzite", "r²SCAN": "wurtzite", "PBEsol": "wurtzite", "LDA": "wurtzite", "HSE06": "wurtzite"}, "changes": {"from": "AlN with Sc on 33.3% of the cation sites, stress-free", "the layered hexagonal (held flat) phase's energy over the wurtzite phase's, in meV per formula unit": {"r²SCAN+rVV10": 7.5, "r²SCAN": 6.6, "PBEsol": 10.6, "LDA": 12.1, "HSE06": 8.0, "methods_agree_on_the_sign": "yes"}, "the rock salt phase's energy over the wurtzite phase's, in meV per formula unit": {"r²SCAN+rVV10": 17.3, "r²SCAN": 16.7, "PBEsol": 24.4, "LDA": 25.3, "HSE06": 22.4, "methods_agree_on_the_sign": "yes"}, "the zinc blende phase's energy over the wurtzite phase's, in meV per formula unit": {"r²SCAN+rVV10": 1.2, "r²SCAN": 0.7, "PBEsol": 1.3, "LDA": 2.1, "HSE06": 1.5, "methods_agree_on_the_sign": "too close to tell"}, "the wurtzite phase's gap, in eV": {"r²SCAN+rVV10": -0.32, "r²SCAN": -0.32, "PBEsol": -0.3, "LDA": -0.33, "HSE06": -0.31, "methods_agree_on_the_sign": "yes"}, "the wurtzite phase's last filled and first empty levels, in eV": {"HSE06": [0.25, -0.06]}}, "phases": {"wurtzite": {"search": "PET-MAD relaxed 171 starts, of which 171 kept this phase, and r²SCAN+rVV10 refined 18.", "r²SCAN+rVV10": {"a_A": 3.275, "c_A": 4.96, "c_over_a": 1.514, "mean_u": 0.3993, "least_and_most_buckling_of_a_column_A": [0.32, 0.61], "volume_per_cation_site_A3": 23.04, "by_element": {"Al": {"coordination": 4.0, "bond_A": 1.904, "bader_charge_e": 2.5}, "Sc": {"coordination": 4.0, "bond_A": 2.073, "bader_charge_e": 1.89}, "Zn": {"coordination": 3.9, "bond_A": 2.043, "bader_charge_e": 1.08}, "N": {"coordination": 3.8, "bond_A": 1.946, "bader_charge_e": -2.27}, "O": {"coordination": 3.9, "bond_A": 2.033, "bader_charge_e": -1.45}}}, "r²SCAN": {"a_A": 3.277, "c_A": 4.983}, "PBEsol": {"a_A": 3.283, "c_A": 4.934}, "LDA": {"a_A": 3.26, "c_A": 4.873}, "gap_eV": {"r²SCAN+rVV10": 3.38, "r²SCAN": 3.43, "PBEsol": 2.89, "LDA": 2.81, "HSE06": 4.27}, "lowest_sites_found": [{"what": "O", "bonded_sites": ["Sc", "Sc", "Sc", "Zn"], "nearest_dopant_A": 2.0}, {"what": "O", "bonded_sites": ["Al", "Sc", "Sc", "Sc"], "nearest_dopant_A": 3.1}]}, "layered hexagonal (held flat)": {"r²SCAN+rVV10": {"a_A": 3.427, "c_A": 4.313, "c_over_a": 1.259, "mean_u": 0.5, "least_and_most_buckling_of_a_column_A": [0.0, 0.0], "volume_per_cation_site_A3": 21.93, "by_element": {"Al": {"coordination": 4.5, "bond_A": 1.971, "bader_charge_e": 2.51}, "Sc": {"coordination": 4.8, "bond_A": 2.105, "bader_charge_e": 1.89}, "Zn": {"coordination": 4.6, "bond_A": 2.08, "bader_charge_e": 1.14}, "N": {"coordination": 4.5, "bond_A": 2.011, "bader_charge_e": -2.28}, "O": {"coordination": 4.4, "bond_A": 2.091, "bader_charge_e": -1.46}}}, "r²SCAN": {"a_A": 3.432, "c_A": 4.321}, "PBEsol": {"a_A": 3.432, "c_A": 4.3}, "LDA": {"a_A": 3.406, "c_A": 4.257}, "gap_eV": {"r²SCAN+rVV10": 1.91, "r²SCAN": 1.93, "PBEsol": 1.53, "LDA": 1.47, "HSE06": 2.75}, "last_filled_and_first_empty_levels'_shifts_from_the_wurtzite_phase_eV": {"HSE06": [1.05, -0.47]}}, "rock salt": {"search": "PET-MAD relaxed 171 starts, of which 171 kept this phase, and r²SCAN+rVV10 refined 18.", "r²SCAN+rVV10": {"a_A": 4.224, "volume_per_cation_site_A3": 18.84, "by_element": {"Al": {"coordination": 5.8, "bond_A": 2.063, "bader_charge_e": 2.52}, "Sc": {"coordination": 5.9, "bond_A": 2.163, "bader_charge_e": 1.9}, "Zn": {"coordination": 5.6, "bond_A": 2.148, "bader_charge_e": 1.16}, "N": {"coordination": 5.8, "bond_A": 2.095, "bader_charge_e": -2.29}, "O": {"coordination": 4.7, "bond_A": 2.081, "bader_charge_e": -1.61}}}, "r²SCAN": {"a_A": 4.23}, "PBEsol": {"a_A": 4.222}, "LDA": {"a_A": 4.186}, "gap_eV": {"r²SCAN+rVV10": 1.72, "r²SCAN": 1.76, "PBEsol": 1.28, "LDA": 1.18, "HSE06": 2.64}, "last_filled_and_first_empty_levels'_shifts_from_the_wurtzite_phase_eV": {"HSE06": [0.88, -0.75]}, "lowest_sites_found": [{"what": "O", "bonded_sites": ["Al", "Al", "Al", "Sc", "Sc", "Sc"], "nearest_dopant_A": 4.7}, {"what": "O", "bonded_sites": ["Al", "Al", "Al", "Sc", "Sc", "Zn"], "nearest_dopant_A": 2.1}]}, "zinc blende": {"search": "PET-MAD relaxed 171 starts, of which 171 kept this phase, and r²SCAN+rVV10 refined 18.", "r²SCAN+rVV10": {"a_A": 4.537, "volume_per_cation_site_A3": 23.34, "by_element": {"Al": {"coordination": 4.0, "bond_A": 1.908, "bader_charge_e": 2.48}, "Sc": {"coordination": 4.0, "bond_A": 2.068, "bader_charge_e": 1.87}, "Zn": {"coordination": 3.7, "bond_A": 2.024, "bader_charge_e": 1.05}, "N": {"coordination": 3.8, "bond_A": 1.95, "bader_charge_e": -2.25}, "O": {"coordination": 3.3, "bond_A": 1.973, "bader_charge_e": -1.51}}}, "r²SCAN": {"a_A": 4.544}, "PBEsol": {"a_A": 4.538}, "LDA": {"a_A": 4.5}, "gap_eV": {"r²SCAN+rVV10": 3.01, "r²SCAN": 3.04, "PBEsol": 2.59, "LDA": 2.59, "HSE06": 3.81}, "last_filled_and_first_empty_levels'_shifts_from_the_wurtzite_phase_eV": {"HSE06": [-0.15, -0.62]}, "lowest_sites_found": [{"what": "O", "bonded_sites": ["Al", "Sc", "Sc", "Zn"], "nearest_dopant_A": 2.0}, {"what": "O", "bonded_sites": ["Al", "Sc", "Sc", "Zn"], "nearest_dopant_A": 2.0}]}}, "r²SCAN+rVV10_structure_of_the_wurtzite_phase": {"cell_A": [[9.825, 0.0, 0.0], [0.0, 11.345, 0.0], [0.0, 0.0, 9.92]], "fractional_positions": {"Al": "0.9993 0.0103 0.0033; 0.1658 0.2429 0.0022; 0.9978 0.1603 0.2543; 0.9940 0.0065 0.5052; 0.1523 0.2534 0.5021; 0.9945 0.1687 0.7526; 0.1664 0.4114 0.7542; 0.1591 0.9261 0.2563; 0.9892 0.4930 0.5184; 0.9962 0.6693 0.7336; 0.1606 0.9214 0.7517; 0.3333 0.1700 0.2627; 0.5065 0.4076 0.2616; 0.5111 0.2475 0.5015; 0.3398 0.4947 0.0086; 0.5017 0.7474 0.9998; 0.5098 0.9205 0.2593; 0.5137 0.7510 0.5069; 0.5048 0.9127 0.7472; 0.8329 0.2440 0.0037; 0.6694 0.1611 0.2593; 0.6737 0.9982 0.5057; 0.8325 0.2481 0.5040; 0.6753 0.1621 0.7478; 0.6578 0.4982 0.0033; 0.8365 0.9220 0.2581; 0.6773 0.5023 0.5048; 0.8282 0.7517 0.5111; 0.6704 0.6686 0.7534; 0.8394 0.9230 0.7479", "Sc": "0.1587 0.4115 0.2362; 0.9938 0.4933 0.9647; 0.1616 0.7556 0.0005; 0.1591 0.7537 0.4930; 0.3342 0.9989 0.0042; 0.5025 0.2527 0.9994; 0.3363 0.9989 0.4854; 0.3294 0.1652 0.7338; 0.5083 0.4170 0.7377; 0.3400 0.6718 0.2430; 0.3307 0.4930 0.4867; 0.3352 0.6668 0.7452; 0.6698 0.9995 0.9952; 0.8310 0.4129 0.2374; 0.8315 0.7575 0.9890; 0.6704 0.6710 0.2464", "Zn": "0.9937 0.6797 0.2675; 0.8247 0.4069 0.7538", "N": "0.9977 0.0025 0.1955; 0.1649 0.2320 0.1949; 0.9948 0.1666 0.4449; 0.1413 0.4128 0.4444; 0.0012 0.0058 0.6953; 0.1469 0.2559 0.6927; 0.9994 0.1720 0.9458; 0.1799 0.4070 0.9555; 0.1639 0.7647 0.2104; 0.9814 0.6556 0.4725; 0.1484 0.9289 0.4441; 0.0066 0.5022 0.7177; 0.1543 0.7585 0.7091; 0.1539 0.9280 0.9439; 0.3373 0.0030 0.2257; 0.5027 0.2442 0.2132; 0.3303 0.1857 0.4581; 0.5201 0.4102 0.4548; 0.3337 0.9837 0.6989; 0.5164 0.2388 0.6924; 0.3252 0.1697 0.9437; 0.4984 0.4264 0.9469; 0.3449 0.4869 0.2077; 0.5048 0.7687 0.1881; 0.3483 0.6749 0.4579; 0.5209 0.9101 0.4487; 0.3201 0.4911 0.6938; 0.5164 0.7533 0.6964; 0.3384 0.6589 0.9665; 0.5003 0.9027 0.9368; 0.6702 0.0013 0.2069; 0.8334 0.2330 0.1956; 0.6708 0.1613 0.4497; 0.8332 0.4126 0.4527; 0.6702 0.9975 0.6997; 0.8337 0.2381 0.6923; 0.6773 0.1704 0.9378; 0.8156 0.4069 0.9701; 0.6524 0.4941 0.1943; 0.8377 0.7672 0.1931; 0.6718 0.6672 0.4550; 0.8364 0.9164 0.4530; 0.6761 0.5148 0.6924; 0.8328 0.7560 0.7075; 0.6581 0.6593 0.9486; 0.8495 0.9290 0.9363", "O": "0.9968 0.5110 0.1757; 0.9974 0.6683 0.9258"}}, "run_times": ["one phase's search with PET-MAD, and its r²SCAN+rVV10 relaxations in our DFT code, 6 runs (96 atoms): 644 to 2,144 s each on 8 vCPUs (AMD EPYC, AMD EPYC 9755, Intel Xeon, Intel Xeon 6975P-C).", "one route's r²SCAN+rVV10 relaxations and elastic bands in our DFT code, with starts and steps from PET-MAD (96 atoms): 587 s on 8 vCPUs (AMD EPYC 9755).", "r²SCAN+rVV10 single points in our DFT code, with a search for lower electronic states and Bader charges (96 atoms): 751 s on 8 vCPUs (AMD EPYC 9755).", "the phases, bands and saddle relaxed again in r²SCAN, in our DFT code, with steps from PET-MAD (96 atoms): 457 s on 8 vCPUs (AMD EPYC 9755).", "r²SCAN single points in our DFT code, with a search for lower electronic states (96 atoms): 288 s on 8 vCPUs (AMD EPYC 9755).", "the phases, bands and saddle relaxed again in PBEsol, in our DFT code, with steps from PET-MAD (96 atoms): 420 s on 8 vCPUs (AMD EPYC 9755).", "PBEsol single points in our DFT code, with a search for lower electronic states (96 atoms): 279 s on 8 vCPUs (AMD EPYC 9755).", "the phases, bands and saddle relaxed again in LDA, in our DFT code, with steps from PET-MAD (96 atoms): 421 s on 8 vCPUs (AMD EPYC 9755).", "LDA single points in our DFT code, with a search for lower electronic states (96 atoms): 68 s on 8 vCPUs (AMD EPYC 9755).", "HSE06 single points in our DFT code, with a search for lower electronic states (96 atoms): 39 s on one H100."]}